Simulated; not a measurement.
{"formula": "CaBe2P2", "space_group": "P-3m1", "property": "quasiparticle band gap", "method": {"name": "G₀W₀ from r²SCAN, without phonons or spin–orbit coupling", "program": "dft", "known_error": "In our tests on 44 semiconductors without heavy atoms, none an oxide, G₀W₀ from r²SCAN missed the measured band gap by 0.15 eV on average, and was more often too wide."}, "notes": ["The DFT code gives the quasiparticle levels, and our own scripts extrapolate them in plane waves and k-points and interpolate them onto a denser mesh of k-points."], "structure": {"cell": {"a": 3.742, "c": 6.604}, "sites": [["Ca", "1a", 0, 0, 0], ["Be", "2d", "1/3", "2/3", 0.3777], ["P", "2d", "1/3", "2/3", 0.7158]], "relaxed_in": "r²SCAN", "starting_structure": "a calculated one from the Materials Project"}, "values": {"band_gap_eV": 1.72, "gap_type": "indirect", "valence_top_at": "Γ", "conduction_bottom_at": "M", "least_direct_gap_eV": 2.61, "least_direct_gap_at": "Γ", "numerical_error_eV": 0.05, "quasiparticle_weight_at_valence_top": 0.78, "quasiparticle_weight_at_conduction_bottom": 0.79, "gap_between_the_same_states_in_r²SCAN_eV": 1.01, "gap_between_the_same_states_with_bare_exchange_eV": 6.4}, "ground_state": {"method": "r²SCAN", "program": "dft", "energy_above_hull_meV_per_atom": 0, "band_gap_eV": 1.0, "magnetic_order": "none"}, "notes_on_the_results": {"notes": ["On 243 k-points, with the screening and the empty bands cut off at 100 eV, G₀W₀'s gap is an unconverged 1.67 eV. Extrapolating the mesh, from 144 and 243 points, changes that by +0.01 eV. Extrapolating the basis, by runs with harder PAW files and cutoffs of up to 400 eV on a coarser mesh, and by a remainder that is fitted to higher cutoffs in small cells, changes it by +0.05 eV. The numerical error is about ±0.05 eV, mostly from the basis."]}, "run_times": {"this_property": ["G₀W₀@r²SCAN quasiparticle energies with their ground state, 6 runs (5 atoms): from 5 s (9 k-points, 194 bands, 100 eV screening cutoff) to 28 s (9 k-points, 1,469 bands, 400 eV screening cutoff) on 4 vCPUs (AMD EPYC), summing to 92 s.", "r²SCAN single point with band energies (5 atoms, 144 k-points, bands at 48 k-points): 4 s on 4 vCPUs (AMD EPYC).", "Together these used 6.4 vCPU-minutes."]}}